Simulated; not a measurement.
{"formula": "FeSc2PuO8", "space_group": "Cmmm", "property": "band gap", "method": {"name": "HSE06, without phonons or spin–orbit coupling", "program": "dft", "known_error": "We have no test on such magnets, and in our tests on four magnetic dioxides of actinides HSE06 missed the measured gap by 0.3 eV on average."}, "notes": ["Whether the gap is direct is judged in the zone of the magnetic cell, which is twice as large as the crystal's primitive cell and folds its bands.", "Excitations within a partly filled d shell can absorb light far below this gap.", "Spin–orbit coupling, which is left out, splits a partly filled f shell, and may change this gap markedly.", "The remaining notes are on the crystal's structure and ground state.", "A partly filled 5f shell has several states in r²SCAN, and a calculation can end in one that is up to 0.1 eV per atom above the lowest, with another gap and another ranking of the magnetic orders.", "r²SCAN puts the filled 5f levels of plutonium too high and the empty ones too low, so the real gap may be much wider than r²SCAN's, as it was by 1.5 to 2 eV in our tests of three dioxides.", "r²SCAN+U can choose the wrong magnetic order, or give one to a crystal that really has none."], "caution": "The crystal's structure or ground state is in some doubt; see the notes after the results.", "structure": {"cell": {"a": 6.588, "b": 6.871, "c": 6.421}, "sites": [["Fe", "2a", 0, 0, 0], ["Sc", "4l", 0, 0.5, 0.2328], ["Pu", "2d", 0, 0, 0.5], ["O", "4g", 0.2944, 0, 0], ["O", "4h", 0.2986, 0, 0.5], ["O", "8n", 0, 0.1888, 0.259]], "relaxed_in": "r²SCAN+U (U = 2.5 eV on Fe)", "starting_structure": "a calculated one from the Alexandria database"}, "values": {"band_gap_eV": 2.52, "gap_type": "indirect", "least_direct_gap_eV": 2.56, "band_gap_with_spin_orbit_eV": null, "sizes_of_the_largest_moments_within_atomic_spheres_μB": {"Fe": 3.98, "Pu": 1.34, "O": 0.11}}, "ground_state": {"method": "r²SCAN+U", "program": "dft", "energy_above_hull_meV_per_atom": 66, "band_gap_eV": 1.48, "band_gap_with_spin_orbit_eV": 1.24, "magnetic_order": "antiferromagnetic"}, "notes_on_the_results": {"notes": ["HSE06 with spin–orbit coupling isn't set up here for magnets. The change that the coupling makes in r²SCAN+U would leave a gap of 2.29 eV, but what it does to this partly filled shell there needn't hold in HSE06.", "The remaining notes are on the crystal's structure and ground state.", "The ground state's moments on plutonium are the spins alone, without the orbital moments that spin–orbit coupling brings. The real moments on plutonium, and their order, may be quite different, or they may vanish."]}, "run_times": {"this_property": ["HSE06 single point with band energies, 2 runs (24 atoms, 30 k-points, bands at 8 k-points, spin-polarised): 9.4 to 15 min each on 16 vCPUs (Intel Xeon).", "PBEsol+U single point, 2 runs (24 atoms, 12 k-points, spin-polarised): 18 to 24 s each on 4 vCPUs (Intel Xeon).", "PBEsol+U search for the lowest filling of the orbitals (24 atoms, 12 k-points, spin-polarised, light settings): 82 s on 4 vCPUs (Intel Xeon).", "Together these used 6.7 vCPU-hours."]}}